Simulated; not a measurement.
{"material": "amorphous SiO₂/largely crystalline HfO₂ with an oxide layer of 75% Y and 25% Ta", "family": "dipole layers between amorphous silica and largely crystalline hafnia", "design": {"dopant": "Y", "codopant": "Ta", "share": 25}, "added_cations_1e14_per_cm2": {"Ta": 1.81, "Y": 5.44}, "method": "Learned potentials made this structure. NEP89 quenched the two films, and PET-MAD relaxed them, and then, with every mass set to 25 u, melted the middle of the stack at 5000 K, held it at 3200 K for 4.5 ps, cooled it to 1400 K in 9 ps and then to 100 K, and relaxed it. r²SCAN at 500 eV (PAW, Γ point, dipole correction) then relaxed it for up to 12 steps, towards 0.12 eV/Å. Atoms tagged 0 stayed where the potentials put them, and those tagged 2 moved as one body. The undoped stacks' and crystalline oxides' values were calculated beforehand in the DFT code, with the same PAW files. A threshold shift is the vacuum step of a blank, which is the same stack with a layer of HfO₂, less this stack's.", "check_against_measurements": "This method missed its check: for six elements, differences between mean shifts were 0.32 V off, where 0.25 was allowed and predicting no change gives 0.44. That supports a large change's direction, and not its size. The other quantities are unchecked. Measured with Y alone, in other stacks: −0.14 V for 0.1 nm of its oxide, and −0.22 V for 0.7 nm (Zheng et al., IEEE Transactions on Electron Devices, 2022).", "limits": "There is no silicon channel, gate metal or fixed charge, and the layer was put at the interface by hand. The potentials have no explicit long-range electrostatics. PET-MAD's energies favour large dipoles more than r²SCAN's do, so it probably exaggerates differences between layers. The slab's free faces can set its gap. The melt's height is fixed by an assumed volume for each oxide, which the added thickness mostly repeats.", "note": "This is one small glass. Its step scatters from glass to glass by 0.6 to 1.2 V, depending on the layer, so only the mean of many is a prediction. A state's shares are as the DFT code divides it among the atoms, and another division would give other shares.", "zero_of_the_shifts": "The blank only adds HfO₂ to HfO₂, which should shift nothing, yet its vacuum step lies 0.26 ± 0.05 V from that of the stack with no layer, for an unknown cause. So the zero of these shifts is unsure by about that much, and those from the blank were mostly more negative than the measured ones. This layer's mean shift is negative from the blank and positive from the stack with no layer, so the calculation doesn't show which way it moves a threshold.", "threshold_shift_of_all_cells_V": {"mean": -0.205, "standard_error": 0.072, "cells": 128, "mean_from_the_stack_with_no_layer": 0.06}, "r2SCAN": {"vacuum_step_hafnia_less_silica_eV": -1.079, "slab_gap_eV": 4.082, "highest_filled_state_shares": {"Si": 0.0, "O": 0.95, "Hf": 0.03, "Y": 0.02, "Ta": 0.01}, "lowest_empty_state_shares": {"Si": 0.0, "O": 0.36, "Hf": 0.19, "Y": 0.01, "Ta": 0.44}, "threshold_shift_V": -0.313, "largest_force_left_eV_per_angstrom": 0.077, "dopants": {"Ta": {"effective_coordination_number": 5.7, "oxygen_bond_angstrom": 1.974, "share_of_its_oxygens_on_Si": 0.08, "share_of_its_oxygens_on_Hf": 0.75}, "Y": {"effective_coordination_number": 5.4, "oxygen_bond_angstrom": 2.29, "share_of_its_oxygens_on_Si": 0.3, "share_of_its_oxygens_on_Hf": 0.7}}, "Si_O_Si_bridges": 44, "oxygens_on_one_Si": 8, "O_O_bonds": 0}, "structure_from_the_learned_potentials": {"cell_angstrom": [10.5, 10.5, 29.0], "elements": "Si O O O O O O O O O Si Si O Si O O O O O Si O O Si Si Si O O Si O O O O O Si Si Si Si O O O Si O Si O O Si O Si O O O O O O O Si Si O O Si O Si Si O O Si O O O O O Si Hf Hf O Hf Hf O O O Hf O Hf O O O O O O O O O O O Hf Hf O O O O O O O O O O O Hf O O O Hf O Hf Hf O Hf O O Hf O Hf Hf O O Hf O O Hf O O Hf Hf O Hf O O O Hf O Hf O O Hf Y O O Ta O Y O O Ta O Y Y O O O O Y O O O Y O", "tags": "0100100000001111101000011001101000111101010101101010101100100110000111101112121222122222222111221122211212211212121112121222111221112121111212211111111111111111111111", "positions_angstrom": [[1.001, 0.464, 6.143], [1.194, 9.172, 9.641], [0.733, 9.462, 5.516], [10.414, 1.648, 5.801], [3.4, 8.402, 15.732], [9.079, 9.995, 8.48], [3.467, 5.588, 7.355], [7.79, 6.24, 5.155], [2.524, 7.428, 5.53], [0.857, 7.606, 7.468], [3.625, 1.691, 6.606], [9.263, 5.832, 5.737], [1.08, 4.564, 14.302], [5.257, 7.969, 13.392], [9.46, 3.032, 13.752], [10.003, 4.951, 11.966], [8.29, 6.732, 11.018], [1.061, 4.887, 7.704], [2.88, 7.724, 11.003], [0.24, 6.236, 8.097], [2.949, 3.075, 7.093], [9.174, 3.035, 7.834], [0.988, 7.881, 5.865], [9.359, 5.596, 10.624], [3.134, 3.839, 11.078], [4.939, 6.402, 5.206], [7.831, 2.153, 5.777], [1.344, 1.143, 11.55], [0.042, 6.277, 9.706], [4.55, 7.909, 7.287], [4.865, 1.376, 10.258], [6.599, 3.22, 7.834], [0.977, 0.293, 7.749], [2.572, 4.368, 7.967], [10.089, 4.535, 13.576], [0.166, 10.324, 9.058], [2.709, 6.758, 12.294], [7.443, 9.095, 10.342], [10.41, 6.859, 5.145], [6.27, 7.692, 12.197], [3.802, 6.824, 6.322], [7.187, 2.668, 10.168], [9.294, 2.764, 6.211], [8.532, 4.633, 9.623], [5.089, 1.95, 5.939], [6.967, 7.603, 10.781], [2.871, 4.093, 9.502], [7.906, 3.385, 8.812], [2.441, 10.375, 11.559], [3.947, 0.714, 7.84], [6.203, 1.764, 12.511], [9.305, 6.053, 7.362], [0.287, 0.942, 10.283], [6.349, 5.993, 7.317], [2.175, 2.551, 11.491], [5.836, 2.396, 11.07], [7.565, 9.588, 8.81], [6.233, 4.165, 5.38], [4.063, 9.521, 9.64], [6.339, 5.727, 5.71], [6.504, 0.295, 8.585], [4.894, 0.322, 9.065], [2.65, 9.194, 10.401], [2.498, 0.951, 5.695], [7.126, 8.416, 7.792], [6.422, 2.822, 6.247], [9.533, 4.225, 5.485], [1.562, 7.328, 13.27], [5.915, 7.087, 9.633], [4.741, 3.622, 11.313], [4.817, 9.548, 13.404], [5.906, 7.376, 8.022], [10.426, 0.752, 17.585], [8.702, 2.817, 19.658], [4.808, 9.462, 18.139], [8.705, 7.123, 23.426], [5.143, 8.165, 19.689], [1.701, 8.378, 21.842], [0.612, 6.989, 19.534], [1.705, 0.403, 22.037], [3.454, 9.79, 22.326], [5.204, 8.378, 21.844], [6.964, 5.595, 18.505], [10.457, 5.974, 23.85], [3.454, 3.167, 23.797], [8.704, 5.651, 22.04], [10.454, 8.413, 23.799], [5.202, 3.127, 21.841], [6.95, 3.166, 23.796], [6.954, 8.416, 23.802], [3.455, 0.727, 23.85], [3.37, 1.782, 20.063], [3.451, 4.325, 20.113], [5.669, 10.279, 15.83], [3.454, 4.538, 22.326], [10.454, 9.788, 22.328], [0.004, 1.762, 19.55], [7.299, 5.452, 16.502], [10.455, 3.165, 23.795], [6.953, 0.726, 23.855], [1.705, 3.128, 21.841], [6.881, 9.543, 20.038], [10.469, 9.337, 20.305], [3.455, 5.976, 23.853], [5.143, 6.883, 17.878], [8.703, 8.378, 21.844], [5.206, 0.402, 22.036], [9.641, 1.048, 14.383], [7.015, 4.286, 20.162], [5.203, 5.652, 22.037], [1.946, 1.76, 17.837], [6.954, 9.788, 22.33], [2.977, 1.418, 14.993], [1.706, 7.123, 23.424], [5.262, 2.856, 19.721], [10.415, 2.348, 16.091], [6.5, 0.516, 14.029], [8.703, 0.402, 22.041], [3.168, 5.134, 16.351], [5.205, 1.873, 23.424], [1.646, 4.421, 18.218], [8.704, 1.874, 23.426], [5.204, 7.123, 23.426], [6.952, 5.977, 23.85], [5.014, 1.576, 18.114], [3.39, 0.486, 18.563], [0.073, 10.335, 15.701], [10.455, 0.726, 23.851], [1.705, 1.875, 23.424], [3.226, 7.168, 19.471], [1.656, 9.672, 18.289], [3.603, 5.43, 18.299], [6.953, 4.539, 22.325], [8.768, 4.287, 18.2], [10.455, 4.539, 22.325], [3.409, 9.578, 20.232], [10.454, 4.279, 20.201], [5.289, 4.317, 18.282], [8.598, 8.464, 19.635], [1.707, 5.653, 22.034], [10.4, 5.548, 18.412], [3.45, 8.417, 23.796], [8.703, 3.128, 21.842], [1.659, 2.985, 19.708], [8.446, 3.576, 15.95], [2.664, 5.192, 11.848], [6.789, 7.047, 19.922], [1.672, 8.493, 19.782], [8.598, 1.792, 17.787], [8.489, 7.086, 15.937], [7.61, 1.704, 15.216], [6.977, 1.766, 19.817], [5.278, 8.501, 16.401], [8.238, 10.245, 13.678], [2.646, 10.096, 14.217], [1.91, 6.538, 15.281], [8.744, 6.852, 18.379], [7.084, 8.49, 17.088], [4.043, 6.904, 13.252], [9.091, 5.442, 14.5], [2.019, 3.099, 15.874], [9.058, 9.813, 18.235], [0.163, 6.411, 16.599], [6.055, 7.651, 14.791], [6.944, 0.33, 17.95], [0.681, 0.877, 13.011]]}, "structure_after_r2SCAN": {"cell_angstrom": [10.5, 10.5, 29.0], "elements": "Si O O O O O O O O O Si Si O Si O O O O O Si O O Si Si Si O O Si O O O O O Si Si Si Si O O O Si O Si O O Si O Si O O O O O O O Si Si O O Si O Si Si O O Si O O O O O Si Hf Hf O Hf Hf O O O Hf O Hf O O O O O O O O O O O Hf Hf O O O O O O O O O O O Hf O O O Hf O Hf Hf O Hf O O Hf O Hf Hf O O Hf O O Hf O O Hf Hf O Hf O O O Hf O Hf O O Hf Y O O Ta O Y O O Ta O Y Y O O O O Y O O O Y O", "tags": "0100100000001111101000011001101000111101010101101010101100100110000111101112121222122222222111221122211212211212121112121222111221112121111212211111111111111111111111", "positions_angstrom": [[1.001, 0.464, 6.143], [1.176, 9.173, 9.615], [0.733, 9.462, 5.516], [10.414, 1.648, 5.801], [3.158, 8.43, 15.532], [9.079, 9.995, 8.48], [3.467, 5.588, 7.355], [7.79, 6.24, 5.155], [2.524, 7.428, 5.53], [0.857, 7.606, 7.468], [3.625, 1.691, 6.606], [9.263, 5.832, 5.737], [0.837, 4.588, 14.192], [5.118, 7.955, 13.273], [9.254, 3.01, 13.563], [9.935, 4.92, 11.856], [8.278, 6.775, 10.99], [1.061, 4.887, 7.704], [2.868, 7.697, 10.882], [0.24, 6.236, 8.097], [2.949, 3.075, 7.093], [9.174, 3.035, 7.834], [0.988, 7.881, 5.865], [9.31, 5.628, 10.559], [3.101, 3.83, 11.059], [4.939, 6.402, 5.206], [7.831, 2.153, 5.777], [1.301, 1.147, 11.498], [0.026, 6.305, 9.693], [4.55, 7.909, 7.287], [4.833, 1.454, 10.184], [6.599, 3.22, 7.834], [0.977, 0.293, 7.749], [2.572, 4.368, 7.967], [9.873, 4.514, 13.446], [0.152, 10.322, 9.04], [2.611, 6.748, 12.17], [7.406, 9.111, 10.341], [10.41, 6.859, 5.145], [6.211, 7.648, 12.161], [3.802, 6.824, 6.322], [7.187, 2.696, 10.175], [9.294, 2.764, 6.211], [8.469, 4.694, 9.553], [5.089, 1.95, 5.939], [6.937, 7.612, 10.763], [2.869, 4.064, 9.486], [7.906, 3.385, 8.812], [2.391, 10.37, 11.517], [3.947, 0.714, 7.84], [6.118, 1.76, 12.442], [9.305, 6.053, 7.362], [0.262, 0.966, 10.229], [6.349, 5.993, 7.317], [2.159, 2.534, 11.466], [5.8, 2.442, 11.028], [7.565, 9.588, 8.81], [6.233, 4.165, 5.38], [4.075, 9.544, 9.651], [6.339, 5.727, 5.71], [6.504, 0.295, 8.585], [4.899, 0.338, 9.057], [2.639, 9.197, 10.357], [2.498, 0.951, 5.695], [7.126, 8.416, 7.792], [6.422, 2.822, 6.247], [9.533, 4.225, 5.485], [1.424, 7.348, 13.065], [5.893, 7.083, 9.622], [4.71, 3.662, 11.308], [4.676, 9.524, 13.235], [5.906, 7.376, 8.022], [10.135, 0.818, 17.402], [8.377, 2.897, 19.43], [4.483, 9.542, 17.92], [8.358, 7.213, 23.181], [4.824, 8.251, 19.478], [1.355, 8.468, 21.597], [0.357, 7.052, 19.238], [1.358, 0.493, 21.792], [3.107, 9.88, 22.08], [4.857, 8.468, 21.599], [6.648, 5.665, 18.277], [10.11, 6.064, 23.605], [3.107, 3.257, 23.552], [8.358, 5.741, 21.795], [10.108, 8.503, 23.554], [4.856, 3.217, 21.595], [6.603, 3.256, 23.551], [6.607, 8.506, 23.556], [3.109, 0.816, 23.605], [3.058, 1.865, 19.845], [3.098, 4.416, 19.884], [5.458, 10.306, 15.666], [3.108, 4.628, 22.08], [10.108, 9.878, 22.083], [-0.326, 1.838, 19.357], [6.989, 5.48, 16.279], [10.108, 3.255, 23.55], [6.606, 0.816, 23.61], [1.358, 3.218, 21.596], [6.535, 9.633, 19.801], [10.125, 9.393, 20.056], [3.108, 6.066, 23.608], [4.821, 6.951, 17.65], [8.357, 8.468, 21.599], [4.859, 0.492, 21.791], [9.456, 1.04, 14.221], [6.692, 4.365, 19.922], [4.856, 5.742, 21.792], [1.619, 1.844, 17.663], [6.607, 9.878, 22.085], [2.753, 1.429, 14.958], [1.359, 7.213, 23.179], [4.933, 2.933, 19.486], [10.154, 2.377, 15.906], [6.361, 0.439, 13.886], [8.356, 0.492, 21.796], [2.878, 5.224, 16.153], [4.858, 1.963, 23.179], [1.325, 4.47, 17.963], [8.357, 1.964, 23.18], [4.857, 7.213, 23.181], [6.606, 6.067, 23.605], [4.686, 1.669, 17.871], [3.075, 0.576, 18.339], [-0.155, 10.361, 15.56], [10.108, 0.816, 23.606], [1.359, 1.965, 23.179], [2.92, 7.27, 19.244], [1.331, 9.769, 18.058], [3.276, 5.52, 18.096], [6.606, 4.629, 22.08], [8.455, 4.347, 17.964], [10.108, 4.629, 22.08], [3.072, 9.677, 19.992], [10.123, 4.367, 19.958], [4.95, 4.407, 18.069], [8.239, 8.545, 19.375], [1.36, 5.743, 21.789], [10.085, 5.61, 18.171], [3.104, 8.507, 23.551], [8.357, 3.217, 21.597], [1.331, 3.061, 19.483], [8.166, 3.575, 15.76], [2.564, 5.171, 11.788], [6.453, 7.121, 19.69], [1.343, 8.585, 19.551], [8.291, 1.878, 17.573], [8.164, 7.11, 15.705], [7.446, 1.643, 15.048], [6.643, 1.85, 19.581], [5.007, 8.529, 16.257], [8.096, 10.174, 13.531], [2.485, 10.138, 14.095], [1.609, 6.592, 15.099], [8.442, 6.889, 18.192], [6.796, 8.499, 17.008], [3.925, 6.878, 13.145], [8.824, 5.416, 14.305], [1.772, 3.159, 15.739], [8.736, 9.904, 18.012], [-0.164, 6.481, 16.361], [5.888, 7.679, 14.691], [6.636, 0.42, 17.728], [0.59, 0.874, 12.927]]}, "run_times": ["melt and quench of 2 cells with the learned potential PET-MAD, 64 runs (166 atoms): 3,038 to 5,411 s each on 4 vCPUs (AMD EPYC).", "r²SCAN relaxation, 128 runs (166 atoms): 117 to 782 s each on 16 vCPUs (AMD EPYC, Intel Xeon).", "HSE06 single point, 4 runs (166 atoms): 373 to 841 s each on 16 vCPUs (AMD EPYC, Intel Xeon)."]}